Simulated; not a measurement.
{"formula": "Ba3NiNb2O9", "space_group": "P-3m1", "property": "band gap", "method": {"name": "HSE06, without phonons or spin–orbit coupling", "program": "dft", "known_error": "In our tests on 44 magnetic insulators of 3d metals, HSE06 missed the measured gap, mostly an edge of absorption, by 0.7 eV on average, and was usually too wide."}, "notes": ["Whether the gap is direct is judged in the zone of the magnetic cell, which is twice as large as the crystal's primitive cell and folds its bands.", "Excitations within a partly filled d shell can absorb light far below this gap.", "The remaining notes are on the crystal's structure and ground state.", "r²SCAN+U can choose the wrong magnetic order, or give one to a crystal that really has none."], "structure": {"cell": {"a": 5.767, "c": 7.084}, "sites": [["Ba", "1a", 0, 0, 0], ["Ba", "2d", "1/3", "2/3", 0.3356], ["Ni", "1b", 0, 0, 0.5], ["Nb", "2d", "1/3", "2/3", 0.8214], ["O", "3e", 0.5, 0, 0], ["O", "6i", 0.1714, 0.8286, 0.6741]], "relaxed_in": "r²SCAN+U (U = 2.4 eV on Ni)", "starting_structure": "a calculated one from the Open Quantum Materials Database"}, "values": {"band_gap_eV": 4.32, "gap_type": "indirect", "least_direct_gap_eV": 4.54, "sizes_of_the_largest_moments_within_atomic_spheres_μB": {"Ni": 1.75}}, "measured": ["Measured: ordered moment 1.81 μB (for Ni, 2 K, neutron powder diffraction)."], "ground_state": {"method": "r²SCAN+U", "program": "dft", "energy_above_hull_meV_per_atom": 0, "band_gap_eV": 3.35, "magnetic_order": "antiferromagnetic"}, "run_times": {"this_property": ["HSE06 single point with band energies (30 atoms, 16 k-points, bands at 4 k-points, spin-polarised): 3.9 min on 16 vCPUs (AMD EPYC)."]}}